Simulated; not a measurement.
{"formula": "P4N4Cl8", "space_group": "P4_2/n", "property": "refractive index and optical absorption", "method": {"name": "r²SCAN+rVV10 by independent particles, moved to HSE06's gap, without excitons, local fields, phonons or spin–orbit coupling", "program": "dft", "known_error": "In our tests on three crystals of molecules or rare-gas atoms the refractive index was 6 to 9% too high, partly because their relaxed cells are denser than the measured ones."}, "notes": ["The onsets rest on HSE06's gap, which is too narrow in such crystals, and leave out excitons, which lower a real edge and so take back much of that error, or reverse it. In our two tests, that gap lay 0.3 and 0.4 eV above the measured edge of absorption.", "Coordinates of k are in the reciprocal axes of the conventional cell.", "The remaining notes are on the crystal's structure and ground state.", "A real form can lie above another if it is made at high pressure or temperature. DFT can also misrank two forms, as r²SCAN puts rutile above anatase, and hcp Co above bcc.", "In a crystal of molecules, the gap in r²SCAN+rVV10 was typically 35 to 45% narrower than by G₀W₀ in our tests."], "structure": {"origin_choice": 2, "cell": {"a": 10.693, "c": 5.844}, "sites": [["P", "8g", 0.0729, 0.2038, 0.1877], ["N", "8g", 0.1111, 0.3455, 0.1658], ["Cl", "8g", 0.05, 0.1428, 0.8658], ["Cl", "8g", 0.0997, 0.8079, 0.6792]], "relaxed_in": "r²SCAN+rVV10", "starting_structure": "a measured one from the Crystallography Open Database"}, "values": {"refractive_index_at_long_wavelengths": 1.77, "electronic_permittivity": 3.14, "refractive_index_at_589_nm": 1.8, "refractive_index_at_589_nm_by_polarisation": {"across c": 1.78, "along c": 1.83}, "birefringence_at_long_wavelengths": 0.045, "birefringence_at_589_nm": 0.047, "abbe_number": 45, "onset_of_direct_absorption_at_1_per_μm_eV": 6.01, "onset_above_band_gap_eV": 0.57, "onset_of_direct_absorption_at_10_per_μm_eV": 6.42, "direct_absorption_at_589_nm_per_μm": 0, "efficiency_of_an_ideal_solar_cell_0.5_μm_thick_by_direct_absorption_percent": 0.0}, "measured": ["Measured: refractive index 1.678 (at 589 nm, in the basal plane, 298 K).", "Measured: refractive index 1.675 (at 589 nm, along c, 298 K)."], "ground_state": {"method": "r²SCAN+rVV10", "program": "dft", "energy_above_hull_meV_per_atom": 6, "magnetic_order": "none"}, "notes_on_the_results": {"notes": ["Every transition is moved up by 1.03 eV, which makes the least direct gap 5.48 eV, as in HSE06. The band gap in HSE06 is 5.43 eV, and without phonons nothing is absorbed between the two.", "The transition across r²SCAN+rVV10's least direct gap, at a point near k = (0, 0, 0.33), is forbidden or nearly so: its Kane energy 2|p|²/m is under 0.01 eV. The first transition at that point whose mean Kane energy is 1 eV or more lies 1.18 eV higher.", "Direct absorption that is under 1 per μm, but can still matter in a thick piece, begins at the least direct gap of 5.48 eV.", "Some polarisation reaches 1 per μm at 5.66 eV, and each has done so by 5.77 eV. But they don't all reach it at once until 6.01 eV. By axis, it is first reached at 5.76 eV across c and 5.66 eV along c.", "Up to 12 eV, the mean ε₂, smoothed by 0.1 eV, has peaks of 1.3 at 6.7 eV, 3.6 at 7.3 eV, 3.3 at 8.3 eV and 5.9 at 11.4 eV.", "The remaining notes are on the crystal's structure and ground state.", "The crystal lies 6 meV per atom above another structure of this formula, one from our own calculations in space group P4_1, whose strongest bonds, judged by their lengths, form chains."]}, "run_times": {"this_property": ["HSE06 single point with band energies (32 atoms, 8 k-points, bands at 5 k-points): 49 s on 16 vCPUs (AMD EPYC).", "r²SCAN+rVV10 single point with independent-particle optics (32 atoms, 24 k-points, 12-point k-mesh for the optics, 223 bands, k·p interpolation between the k-points): 99 s on 4 vCPUs (AMD EPYC).", "r²SCAN+rVV10 single point with independent-particle optics (32 atoms, 24 k-points, 1 k-point for the optics, 66 empty bands): 18 s on 16 vCPUs (AMD EPYC).", "Together these used 24 vCPU-minutes."]}}